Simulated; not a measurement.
{"formula": "TcOCl4", "space_group": "P2_1/c", "property": "electric field gradients and quadrupole couplings", "method": {"name": "r²SCAN+rVV10", "program": "dft", "known_error": "In our tests on 74 crystals, none a known magnet or with a U, 83 quadrupole couplings lay typically 10% from the measured ones, but small ones can be far off, and in four salts with nearly degenerate d orbitals Fe's Mössbauer splittings were mostly 1.6 to 3 times too large."}, "notes": ["The gradients are for atoms at rest. Vzz is the tensor's principal value of largest size. A coupling is the size of eQVzz/h, for the isotope's tabulated quadrupole moment Q (Stone, IAEA, INDC(NDS)-0833, 2021). A site's number counts its element's sites in the structure's order.", "The gradients are those of the magnetic state, whose order, uneven filling of the orbitals or slight distortion can give a site a gradient or an asymmetry that the structure's symmetry forbids. Where it makes a site's atoms differ, the largest is given. An NQR line leaves out the hyperfine field of that order, which would split it.", "The remaining notes are on the crystal's structure and ground state.", "Without a U, the gap in r²SCAN+rVV10 of a compound with moments on an open d shell can be several times too narrow.", "r²SCAN+rVV10 can choose the wrong magnetic order, or give one to a crystal that really has none."], "values": {"sites": {"Tc": {"Vzz_1e21_V_per_m2": 25.8, "asymmetry": 0.06, "isotope": "99Tc", "quadrupole_coupling_size_MHz": 80.6, "highest_NQR_line_MHz": 13.4}, "O": {"Vzz_1e21_V_per_m2": 0.64, "asymmetry": 0.07, "isotope": "17O", "quadrupole_coupling_size_MHz": 0.394, "highest_NQR_line_MHz": 0.118}, "Cl1": {"Vzz_1e21_V_per_m2": 20.0, "asymmetry": 0.42, "Vzz_axis": "towards a neighbouring Tc", "isotope": "35Cl", "quadrupole_coupling_size_MHz": 39.6, "highest_NQR_line_MHz": 20.4}, "Cl2": {"Vzz_1e21_V_per_m2": 19.7, "asymmetry": 0.38, "Vzz_axis": "towards a neighbouring Tc", "isotope": "35Cl", "quadrupole_coupling_size_MHz": 39.0, "highest_NQR_line_MHz": 20.0}, "Cl3": {"Vzz_1e21_V_per_m2": 19.6, "asymmetry": 0.32, "Vzz_axis": "towards a neighbouring Tc", "isotope": "35Cl", "quadrupole_coupling_size_MHz": 38.7, "highest_NQR_line_MHz": 19.7}, "Cl4": {"Vzz_1e21_V_per_m2": 19.1, "asymmetry": 0.46, "Vzz_axis": "towards a neighbouring Tc", "isotope": "35Cl", "quadrupole_coupling_size_MHz": 37.8, "highest_NQR_line_MHz": 19.5}}}, "structure": {"cell": {"a": 8.918, "b": 5.542, "c": 11.915, "beta": 107.9}, "sites": [["Tc", "4e", 0.2402, 0.0969, 0.4655], ["O", "4e", 0.1087, 0.2179, 0.986], ["Cl", "4e", 0.1, 0.6859, 0.8376], ["Cl", "4e", 0.2717, 0.6923, 0.1064], ["Cl", "4e", 0.3031, 0.2505, 0.31], ["Cl", "4e", 0.4738, 0.2471, 0.0812]], "relaxed_in": "r²SCAN+rVV10", "starting_structure": "a guess, made by putting other elements into another crystal's structure, and relaxing or resizing it with learned potentials"}, "ground_state": {"method": "r²SCAN+rVV10", "program": "dft", "energy_above_hull_meV_per_atom": 0, "magnetic_order": "antiferromagnetic"}, "notes_on_the_results": {"notes": ["By Löwdin's projections, Cl1's p orbital along the axis of Vzz holds 1.54 electrons, and the two across it 1.88 each on average; Cl2's p orbital along the axis of Vzz holds 1.55 electrons, and the two across it 1.87 each on average; Cl3's p orbital along the axis of Vzz holds 1.54 electrons, and the two across it 1.87 each on average. These counts move charge from anions to cations, so they compare only between sites with like neighbours, and to about 0.03 electron. In our tests such counts followed large changes of a gradient, but not always those of about 10%."]}, "run_times": {"this_property": ["r²SCAN+rVV10 single point with electric field gradients (24 atoms, 80 k-points, spin-polarised): 77 s on 16 vCPUs (Intel Xeon).", "r²SCAN+rVV10 single point (24 atoms, 80 k-points, spin-polarised): 1.8 min on 16 vCPUs (Intel Xeon).", "Together these used 49 vCPU-minutes."]}}